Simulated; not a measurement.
{"formula": "Pd8Cu", "space_group": "I4/mmm", "property": "Bader charges", "method": {"name": "r²SCAN, with Bader's analysis of the density", "program": "our DFT code", "known_error": "In our tests on over 100 crystals, our DFT code's and VASP's mean charges of an element differed by 0.01 e in the median, and by about 0.3 e at most, in perchlorates, where our DFT code's match a calculation with all the electrons."}, "notes": ["A Bader charge is not an oxidation state: in a salt it's usually smaller, and in an alloy it also counts how the atoms share the space.", "Our own script averages the atoms' charges, and gives any maximum of the density on a bond between two like atoms of a non-metal or metalloid to those atoms.", "Electrons between the atoms, as in an electride, count as an atom's unless the density has a maximum there."], "caution": "The crystal's structure or ground state is in some doubt; see the notes after the results.", "structure": {"cell": {"a": 8.233, "c": 3.872}, "sites": [["Pd", "8h", 0.3369, 0.3369, 0], ["Pd", "8i", 0.3298, 0, 0], ["Cu", "2a", 0, 0, 0]], "relaxed_in": "r²SCAN", "starting_structure": "a calculated one from the Alexandria database"}, "values": {"mean_charges_e": {"Pd": -0.04, "Cu": 0.31}, "mean_basin_volumes_Å3": {"Pd": 15.0, "Cu": 11.1}}, "ground_state": {"method": "r²SCAN", "program": "our DFT code", "energy_above_hull_meV_per_atom": 2, "magnetic_order": "ferromagnetic", "kind_of_order_is_decided_in_this_method": false}, "notes_on_the_results": {"notes": ["The remaining notes are on the crystal's structure and ground state.", "The magnetic order is undecided, since the lowest states are too close to rank with confidence. DFT often gives a metal weak moments that the real one lacks, so this one's may not be real."]}, "run_times": {"this_property": ["Our DFT code, r²SCAN single point with Bader charges (9 atoms, 648 k-points, spin-polarised): 2.6 min on 4 vCPUs (AMD EPYC)."]}}